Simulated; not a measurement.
{"material": "Pm-3m PrCd(100) on Im-3m Cr(100)", "family": "joints between two conductors", "design": {"substrate": "Cr", "film": "PrCd", "fit": 1}, "method": "Our DFT code. r²SCAN+rVV10 with PAW at 480 eV and a dipole correction, on two stoichiometric slabs that meet at one interface, in vacuum. Each slab is about 12 Å thick. The learned potential PET-MAD, with D3, thins the strained film, relaxes each slab's far face, and searches the placings of a few stored endings. It moves a magnetic metal, and some other magnets, only as a whole, and those thin as a usual metal does. For up to three pairs of endings, DFT then relaxes up to 6 Å on each side of the interface, with the rest of the film rigid, and the same atoms of each slab alone. The values are those of the pair with the highest work of separation less the cost of its two cuts, which is the potential's less what the bare slabs gain in DFT. The crystals were relaxed once beforehand in VASP's r²SCAN+rVV10, and PET-MAD ranked their faces.", "check_against_measurements": {"summary": "The works were compared with published values for 30 pairs. The 6 pairs of solid elements, whose values rest on estimated surface energies, were 0.27 J/m² off (root mean square), but the 24 of a metal on a carbide, nitride or boride, mostly measured as liquid drops and then raised by 28% (the median by which the solid metals' calculated surface energies exceed their liquids' measured surface tensions), were 1.3 J/m² too high on average, and their differences hardly beat predicting none (1.15 against 1.26 J/m²). The work functions of 41 faces, nearly all of elements, were 0.31 eV off, and 0.11 eV too low on average. Works between other compounds, and the distance, are unchecked. About a fifth of the library was added after this comparison: most of its magnets, ordered alloys and semimetals, every crystal of over 24 atoms, and those with Pr, Nd or a noble gas.", "properties": {"work of separation": {"bar": "missed, with an error in a change of 1.18 J/m², against a bar of 0.45 and 1.44 for predicting no change", "least_change_taken_as_resolved": "1.45 J/m²"}, "contact potential": {"bar": "missed, with an error in a change of 0.41 eV, against a bar of 0.30 and 0.82 for predicting no change", "least_change_taken_as_resolved": "0.45 eV"}}}, "no_result": "The electrons did not reach self-consistency.", "run_times": ["structure search with the learned potential PET-MAD and D3 (94 atoms): 101 s on 16 vCPUs (AMD EPYC).", "r²SCAN+rVV10 relaxation of a slab in our DFT code, 2 runs (30 to 94 atoms): 131 to 5,624 s each on 16 vCPUs (AMD EPYC).", "a step, with no result: 7,252 s on 16 vCPUs (Intel Xeon).", "r²SCAN+rVV10 relaxation of a slab in our DFT code, 2 runs (64 to 94 atoms): 60 to 862 s each on 16 vCPUs (Intel Xeon).", "r²SCAN+rVV10 relaxation of a slab in our DFT code (30 atoms): 176 s on 16 vCPUs (AMD EPYC).", "r²SCAN+rVV10 single point of a slab in our DFT code, 2 runs (30 to 64 atoms): 19 to 140 s each on 16 vCPUs (AMD EPYC).", "r²SCAN+rVV10 single point of a slab in our DFT code (30 atoms): 134 s on 16 vCPUs (AMD EPYC).", "r²SCAN+rVV10 single point of a slab in our DFT code (94 atoms): 339 s on 60 vCPUs (Intel Xeon)."]}